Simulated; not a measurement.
{"formula": "Na4Ge2Te5", "space_group": "P-1", "property": "refractive index and optical absorption", "method": {"name": "r²SCAN+rVV10 by independent particles, moved to HSE06's gap, without excitons, local fields, phonons or spin–orbit coupling", "program": "dft", "known_error": "In our tests on 54 crystals with direct gaps over 1.2 eV, it missed the refractive index measured below the gap by 3% on average, while Abbe numbers were about a quarter too high, and absorption near the edge was often only half the measured."}, "notes": ["If p, d or f levels of Te form a band edge, spin–orbit coupling mixes them, which can brighten a weak or forbidden transition, though not one that parity forbids, and can shrink the spread between polarisations.", "The onsets share the error of HSE06's gap. In our tests on 150 semiconductors to which it gave 1 to 4 eV, HSE06 missed the measured gap by 0.3 eV on average, and was up to about 1 eV too narrow in ionic ones.", "Coordinates of k are in the reciprocal axes of the conventional cell.", "The remaining notes are on the crystal's structure and ground state.", "The gap in r²SCAN+rVV10 is typically 20 to 30% too narrow, by our tests."], "caution": "Some of these results are doubtful; see the notes after them.", "values": {"refractive_index_at_long_wavelengths": 2.65, "electronic_permittivity": 7.03, "refractive_index_at_589_nm": 3.31, "refractive_index_at_589_nm_by_polarisation": {"at 35° from c": 3.01, "at 40° from a": 3.32, "at 55° from b": 3.58}, "birefringence_at_long_wavelengths": 0.323, "birefringence_at_589_nm": 0.567, "abbe_number": null, "onset_of_direct_absorption_at_1_per_μm_eV": 1.98, "onset_above_band_gap_eV": 0.24, "onset_of_direct_absorption_at_10_per_μm_eV": 2.21, "direct_absorption_at_589_nm_per_μm": 6.5, "efficiency_of_an_ideal_solar_cell_0.5_μm_thick_by_direct_absorption_percent": 21.4}, "structure": {"cell": {"a": 7.854, "b": 9.553, "c": 10.608, "alpha": 68.74, "beta": 70.84, "gamma": 68.13}, "sites": [["Na", "2i", 0.0334, 0.2638, 0.4828], ["Na", "2i", 0.1812, 0.0489, 0.086], ["Na", "2i", 0.2252, 0.5591, 0.076], ["Na", "2i", 0.3745, 0.3652, 0.6912], ["Ge", "2i", 0.3943, 0.7617, 0.6446], ["Ge", "2i", 0.4151, 0.9391, 0.7552], ["Te", "2i", 0.1016, 0.6695, 0.7877], ["Te", "2i", 0.1029, 0.1559, 0.7819], ["Te", "2i", 0.302, 0.9434, 0.4059], ["Te", "2i", 0.3085, 0.4701, 0.3751], ["Te", "2i", 0.4885, 0.234, 0.0167]], "relaxed_in": "r²SCAN+rVV10", "starting_structure": "a measured one from the Crystallography Open Database"}, "ground_state": {"method": "r²SCAN+rVV10", "program": "dft", "energy_above_hull_meV_per_atom": 0, "magnetic_order": "none"}, "notes_on_the_results": {"notes": ["Every transition is moved up by 0.45 eV, which makes the least direct gap 1.76 eV, as in HSE06. The band gap in HSE06 is 1.74 eV, and without phonons nothing is absorbed between the two.", "The transition across r²SCAN+rVV10's least direct gap, at the zone-boundary point k = (0, 0.5, 0), is forbidden or nearly so: its Kane energy 2|p|²/m is under 0.01 eV. The first transition at that point whose mean Kane energy is 1 eV or more lies 1.87 eV higher.", "Some polarisation reaches 1 per μm at 1.92 eV, and at 2.01 eV all of them do, a spread of 0.09 eV. The first polarisation lies at 14° from a and the last at 54° from b, 76° apart.", "Up to 9 eV, the mean ε₂, smoothed by 0.1 eV, has a peak of 8.2 at 6.4 eV.", "Light of 589 nm lies above the direct gap, so the index there is the real part of a complex one, which we haven't tested and which can change fast with the wavelength. The mean index rises by 0.0885 from 656 to 486 nm, for an Abbe number of 26.1, which doesn't count, since the crystal absorbs at or near those wavelengths.", "Sunlight (AM1.5G) offers 21.4 mA/cm² above the band gap of 1.74 eV, of which a film 500 nm thick on a mirror, with no reflection at its front, absorbs 16.2. With only the radiative loss of a perfect absorber with that gap, a film's efficiency would be 21.4%.", "Spin–orbit coupling, which is left out, narrows the band gap by 0.11 eV, but hardly changes the least direct one."]}, "run_times": {"this_property": ["HSE06 single point with band energies (22 atoms, 18 k-points, bands at 8 k-points): 38 s on 32 vCPUs (AMD EPYC).", "r²SCAN+rVV10 single point with independent-particle optics (22 atoms, 36 k-points, 261 bands, k·p interpolation between the k-points): 65 s on 16 vCPUs (AMD EPYC).", "r²SCAN+rVV10 single point with independent-particle optics (22 atoms, 36 k-points, 1 k-point for the optics, 35 empty bands): 39 s on 16 vCPUs (AMD EPYC).", "Together these used 48 vCPU-minutes."]}}